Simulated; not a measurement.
{"material": "amorphous Al₆₃P₃₀Si₇ oxide", "nominal_atomic_percent": {"Al": 22.22, "O": 64.73, "P": 10.58, "Si": 2.47}, "how_its_cells_were_made": "The learned potential PET-MAD-S 1.6 cooled 6 melts of about 100 atoms (starting temperature 3600 to 4100 K) at 79 to 90 K/ps, with its pressure corrected to DFT's, to 45% of their starting temperature, and then to 300 K in a few ps. VASP, in r²SCAN+rVV10 without spin, then relaxed each glass's atoms and volume at 0 K. Springs kept the hot anions from pairing. So fast a quench leaves more disorder than a real glass has, and the composition may really crystallise or unmix.", "cell": "Number 4 of 6. One cell's values scatter about the glass's.", "atoms_in_the_cell": {"Al": 22, "O": 64, "P": 10, "Si": 3}, "structure": {"method": "A learned potential's quench, last relaxed in r²SCAN+rVV10 by our DFT code.", "cubic_cell_side_angstrom": 10.49, "positions_angstrom": {"Al": [[5.39, 1.35, 7.47], [1.71, 10.48, 0.3], [1.82, 2.92, 4.91], [9.48, 0.21, 0.24], [5.21, 3.0, 9.46], [1.28, 4.44, 2.54], [9.4, 6.73, 8.32], [2.4, 4.28, 0.0], [3.08, 7.04, 1.53], [8.79, 8.11, 3.32], [7.29, 5.71, 4.66], [4.03, 3.68, 2.19], [7.81, 3.91, 8.84], [3.38, 8.89, 4.18], [9.62, 3.38, 1.31], [9.36, 1.49, 6.8], [6.12, 10.35, 10.16], [6.95, 3.59, 6.36], [6.4, 6.37, 7.56], [2.38, 2.65, 7.64], [7.18, 0.95, 4.92], [9.32, 3.25, 4.38]], "O": [[8.11, 0.18, 7.13], [7.03, 1.16, 3.11], [1.13, 1.35, 4.21], [5.09, 0.38, 1.05], [9.38, 7.56, 1.68], [6.48, 6.29, 1.22], [1.31, 6.44, 5.49], [7.02, 8.26, 2.65], [5.04, 10.19, 6.95], [8.82, 1.68, 5.08], [1.75, 3.15, 9.24], [4.1, 6.76, 0.05], [2.2, 4.1, 6.55], [0.26, 2.1, 7.79], [2.87, 5.17, 1.66], [4.58, 8.36, 5.29], [2.43, 7.52, 3.5], [2.56, 3.71, 3.55], [5.95, 6.23, 3.69], [1.32, 7.14, 1.05], [4.84, 9.29, 9.47], [6.17, 1.98, 5.96], [10.09, 7.33, 9.81], [10.47, 5.59, 7.53], [4.03, 2.33, 8.1], [8.5, 6.87, 4.49], [4.32, 2.02, 2.79], [2.47, 10.32, 9.12], [7.88, 5.8, 8.51], [3.96, 3.41, 0.25], [4.79, 6.19, 8.22], [7.8, 4.01, 4.69], [0.22, 9.4, 0.7], [6.37, 8.02, 6.91], [9.35, 3.22, 9.87], [7.22, 9.31, 9.11], [0.21, 3.88, 5.36], [2.97, 7.9, 8.65], [0.81, 4.02, 0.86], [0.15, 0.18, 6.25], [2.63, 0.94, 1.41], [8.31, 4.44, 1.68], [6.04, 1.34, 9.18], [0.57, 5.87, 3.23], [2.21, 9.71, 5.22], [6.16, 3.67, 8.04], [2.55, 5.48, 9.13], [6.64, 9.77, 5.1], [9.09, 1.49, 1.6], [5.69, 4.09, 2.3], [2.86, 8.96, 0.51], [4.59, 7.67, 2.29], [9.46, 10.31, 9.05], [0.1, 8.23, 4.01], [8.87, 9.95, 3.07], [6.66, 3.89, 10.33], [3.91, 10.12, 3.12], [8.98, 8.3, 7.6], [6.51, 5.35, 6.18], [0.45, 1.26, 10.4], [10.3, 3.37, 2.96], [8.42, 3.05, 7.33], [7.68, 10.34, 0.86], [2.33, 1.59, 6.17]], "P": [[6.02, 7.14, 2.47], [3.36, 9.15, 9.55], [3.65, 6.51, 9.14], [1.02, 7.04, 4.06], [1.38, 0.46, 5.44], [8.08, 0.47, 2.28], [4.02, 0.73, 2.08], [8.4, 9.59, 8.19], [5.67, 9.09, 6.07], [0.0, 7.78, 0.71]], "Si": [[0.26, 2.51, 9.34], [0.87, 5.07, 6.33], [6.78, 4.64, 1.3]]}}, "density": {"method": "The volume that VASP's r²SCAN+rVV10 gave after the learned potential's quench.", "known_error": "It was 4% from the measured density (root mean square) in 45 oxide glasses and dense films.", "g_per_cm3": 2.89}, "thermal_conductivity": {"method": "Calculated by the harmonic theory of Allen and Feldman, in r²SCAN+rVV10 without spin, by our plane-wave PAW DFT code. That relaxed the cell's atoms again at its volume, to 0.003 eV/Å, and found its force constants by perturbation theory, at 500 eV and Γ. They were interpolated to 4×4×4 wavevectors, with the long-ranged forces of the Born charges. A mode's diffusivity sums its couplings to the others by the heat flux, and we gave that sum's delta function a Gaussian's standard deviation of 1.6 meV, which is four spacings of the lower half of the modes. The modes have Bose–Einstein statistics, and the structure is frozen at every temperature. Anharmonicity, the long free paths of sound waves, any electrons' heat and a film's interfaces are left out.", "known_error": "It usually reads low, and it failed its check on films. For about 55 bulk oxide glasses at room temperature, it gave a median 0.8 of the measured value, and 0.65 to 1.1 for eight in ten. About a quarter of those were measured as diffusivities, which we multiplied by our own heat capacities. For 19 oxide and nitride films the median was 0.8 too, but that range was 0.5 to 1.6, and it predicted the changes between one laboratory's films no better than assuming none. In–Zn and In–Ga–Zn oxides read 0.45 to 0.75, and no oxide of Hf or Zr could be checked. Other temperatures are nearly unchecked, and the cold values can be much lower still, as Si₃N₄'s was at 100 K.", "at_300_k_w_per_m_k": 1.02, "along_x_y_and_z_at_300_k_w_per_m_k": [1.04, 1.01, 1.0], "by_temperature_w_per_m_k": {"100 K": 0.439, "150 K": 0.652, "200 K": 0.812, "250 K": 0.929, "300 K": 1.02, "400 K": 1.13, "500 K": 1.2, "600 K": 1.24}}, "dielectric_response": {"method": "Perturbation theory in r²SCAN+rVV10 by our DFT code, on a shifted 2×2×2 mesh, with the ions' part from the harmonic modes at Γ. One soft mode can dominate that part in a cell.", "known_error": "These weren't themselves checked against measurements. In 356 oxide cells both constants were a median 2% above those of a method in VASP, whose static constant erred by about 25% against measured oxides. That one was 1.6 to 1.8 times too high for five of nine films with much La or Zr, and only 0.4 to 0.6 of the four highest measured constants, those of Nb₂O₅, SrTa₂O₆, LaLuO₃ and a bismuth borate.", "electronic_dielectric_constant": 2.55, "static_dielectric_constant": 6.41, "mean_born_charges_e": {"Al": 2.85, "O": -1.67, "P": 3.46, "Si": 3.18}}, "run_times": ["r²SCAN+rVV10 relaxation, perturbation theory with a field and Allen–Feldman sums in our DFT code (99 atoms): 374 s on 16 vCPUs (AMD EPYC)."]}